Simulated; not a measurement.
{"formula": "ZnN2H4Te", "space_group": "P2_1", "property": "electronic permittivity and Born charges", "method": {"name": "HSE06 perturbation theory, with the ions held, on the structure from r²SCAN+rVV10", "program": "dft", "known_error": "In our tests of HSE06 on 19 crystals without moments, the electronic permittivity was typically 2% from the measured one, and at worst 35% too low, but no tested crystal was molecular or hydrogen-bonded."}, "notes": ["The indices and the reflectance, at normal incidence, hold well below the gap and above the vibrations, and the polarisability is by Clausius and Mossotti's relation. A single permittivity is a mean over directions, and the single index and the reflectance follow from the mean electronic permittivity. The principal indices are listed lowest first, and the birefringence is their spread.", "Tensors have x along a and y in the plane of a and b, and a Born tensor is that of the atom at its site's listed position, with a row for each direction of the field. An element's sites are numbered in the structure's order.", "The structure's stability wasn't tested in HSE06.", "The values leave out spin–orbit coupling.", "The remaining notes are on the crystal's structure and ground state.", "The gap in r²SCAN+rVV10 is typically 20 to 30% too narrow, by our tests."], "caution": "Some of these results are doubtful; see the notes after them.", "values": {"electronic_permittivity": 4.37, "refractive_index": 2.09, "principal_refractive_indices": [1.89, 2.145, 2.223], "birefringence": 0.334, "reflectance_below_the_gap": 0.125, "electronic_polarisability_Å3_per_formula_unit": 12.9, "electronic_permittivity_tensor": [[4.94, 0, -0.03], [0, 4.6, 0], [-0.03, 0, 3.57]], "born_charges_e": [{"site": "Zn", "mean": 1.82, "tensor": [[2.13, -0.01, -0.01], [0.01, 2.18, -0.48], [-0.01, -0.18, 1.14]]}, {"site": "N1", "mean": -0.88, "tensor": [[-0.77, 0.01, -0.2], [0.07, -0.95, -0.23], [0.01, -0.2, -0.92]]}, {"site": "N2", "mean": -0.66, "tensor": [[-0.65, 0.22, 0.04], [0.08, -0.47, -0.08], [-0.3, -0.24, -0.85]]}, {"site": "H1", "mean": 0.38, "tensor": [[0.57, 0.16, 0.05], [0.07, 0.21, -0.11], [0.15, -0.1, 0.38]]}, {"site": "H2", "mean": 0.38, "tensor": [[0.13, 0.03, 0.03], [0.01, 0.65, -0.37], [0.07, -0.19, 0.37]]}, {"site": "H3", "mean": 0.32, "tensor": [[0.41, -0.03, 0.17], [-0.07, 0.09, 0.09], [0.11, 0.17, 0.46]]}, {"site": "H4", "mean": 0.32, "tensor": [[0.3, -0.06, -0.06], [-0.01, 0.31, 0.24], [0.03, 0.13, 0.37]]}, {"site": "Te", "mean": -1.69, "tensor": [[-2.12, 0.01, -0.02], [0, -2.01, 0.05], [-0.05, -0.05, -0.94]]}]}, "structure": {"cell": {"a": 4.188, "b": 6.849, "c": 7.224, "beta": 99.5}, "sites": [["Zn", "2a", 0.2317, 0, 0.4484], ["N", "2a", 0.165, 0.8788, 0.1809], ["N", "2a", 0.3928, 0.9531, 0.0681], ["H", "2a", 0.0718, 0.3983, 0.8819], ["H", "2a", 0.203, 0.7319, 0.1967], ["H", "2a", 0.2943, 0.9363, 0.9297], ["H", "2a", 0.4053, 0.1002, 0.0921], ["Te", "2a", 0.2148, 0.3742, 0.3699]], "relaxed_in": "r²SCAN+rVV10", "starting_structure": "a measured one from the Crystallography Open Database"}, "ground_state": {"method": "r²SCAN+rVV10", "program": "dft", "energy_above_hull_meV_per_atom": 134, "magnetic_order": "none"}, "notes_on_the_results": {"notes": ["Those differ slightly, which adds to the error of any difference between the runs, and can by itself fail a check.", "The field's k-mesh was a little too coarse. So HSE06's response is corrected by two thirds of the change that r²SCAN shows from that mesh to a converged one, since HSE06's electronic permittivity changed by about that share in our tests. Uncorrected, the mean electronic permittivity is 4.30.", "Light that passes straight through the layers has indices of 2.145 and 2.223, which differ by 0.078."]}, "run_times": {"this_property": ["HSE06 single point (16 atoms, 24 k-points): 25 s on 16 vCPUs (Intel Xeon).", "HSE06 DFPT permittivity and Born charges with their ground state (16 atoms, 24 k-points): 6.6 min on 16 vCPUs (AMD EPYC).", "r²SCAN DFPT permittivity and Born charges with their ground state (16 atoms, 24 k-points): 29 s on 16 vCPUs (Intel Xeon).", "r²SCAN DFPT permittivity and Born charges with their ground state (16 atoms, 72 k-points, further k-points of its own for the field's response): 41 s on 16 vCPUs (Intel Xeon).", "Together these used 2.2 vCPU-hours."]}}